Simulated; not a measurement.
{"formula": "Ba2YBiO6", "space_group": "Fm-3m", "property": "relaxed structure and formation energy", "method": {"name": "r²SCAN", "program": "dft", "known_error": "On oxides and halides in our tests, it missed measured formation enthalpies by 0.07 eV per atom and volumes by 1% on average. Its competing phases and elements may have used any of our builds. Put on one zero, their energies agreed within 0.13 meV per atom in nine of ten, but about one magnetic run in fifty ended in another state."}, "notes": ["The values with spin–orbit coupling rest on a further run, with no atom moved. All the others leave it out. In our tests on four compounds of Pb, formation energies lay 0.12 eV per atom below measured enthalpies on average without the coupling, and 0.03 below with it.", "The hull is built from a list of measured and predicted phases of these elements, in the same method. Most of those were relaxed by a learned potential and then loosely by DFT, which in a few left the potential's cell as it was.", "In our tests the cohesive energies of 22 transition metals missed by 0.4 eV per atom on average, and a compound carries its elements' errors in proportion.", "Without spin–orbit coupling, which lowers free atoms of Tl, Pb, Bi and Po, the cohesive energy is too high.", "The formation energy is relative to bcc Ba, hcp Y (ferromagnetic in r²SCAN, unlike the real metal; the moments lower that metal by about 40 meV per Y atom), rhombohedral Bi and O₂ molecules.", "A real form can lie above another if it is made at high pressure or temperature. DFT can also misrank two forms, as r²SCAN puts rutile above anatase, and hcp Co above bcc.", "The gap in r²SCAN is typically 20 to 30% too narrow, by our tests."], "caution": "Some of these results are doubtful; see the notes after them.", "structure": {"cell": {"a": 8.604}, "sites": [["Ba", "8c", 0.25, 0.25, 0.25], ["Y", "4a", 0, 0, 0], ["Bi", "4b", 0.5, 0.5, 0.5], ["O", "24e", 0.2571, 0, 0]], "relaxed_in": "r²SCAN", "before_relaxation": {"source": "a measured one from the Crystallography Open Database", "space_group": "Fm-3m", "cell": {"a": 8.568}, "sites": [["Ba", "8c", 0.25, 0.25, 0.25], ["Y", "4a", 0, 0, 0], ["Bi", "4b", 0.5, 0.5, 0.5], ["O", "24e", 0.254, 0, 0]]}}, "values": {"formation_energy_eV_per_atom": -2.667, "energy_above_hull_meV_per_atom": 7, "cohesive_energy_eV_per_atom": 5.42, "band_gap_eV": 2.81, "gap_is_direct": false, "least_direct_gap_eV": 2.86, "density_g_per_cm3": 6.97, "volume_Å3_per_atom": 15.92, "magnetic_order": "none", "formation_energy_with_spin_orbit_eV_per_atom": -2.621, "band_gap_with_spin_orbit_eV": 2.85, "least_direct_gap_with_spin_orbit_eV": 2.89, "dimensions_of_bonding": 3, "is_polar": false, "nearest_neighbours_Å": {"Bi–O": 2.09, "Y–O": 2.21, "Ba–O": 3.04}, "neighbours": {"Ba": "12 O at 3.04 Å [BaO₁₂ cuboctahedron]", "Y": "6 O at 2.21 Å [YO₆ octahedron]", "Bi": "6 O at 2.09 Å [BiO₆ octahedron]", "O": "1 Bi at 2.09 Å, 1 Y at 2.21 Å and 4 Ba at 3.04 Å"}, "shortest_distances_of_other_pairs_Å": {"Ba–Y": 3.73, "Ba–Bi": 3.73}, "lowest_mixture_of_other_formulas": [{"formula": "Ba4Bi2O9", "space_group": "P-1", "share_of_atoms": 0.75, "formation_energy_eV_per_atom": -2.152, "structure_is_by_analogy": true}, {"formula": "Y2O3", "space_group": "Ia-3", "share_of_atoms": 0.25, "formation_energy_eV_per_atom": -3.871, "structure_is_from": "the Materials Project"}], "energy_above_that_mixture_meV_per_atom": -86}, "measured": ["Measured at an unlisted temperature: a = 8.568 Å (Lenz and Müller-Buschbaum, Journal of the Less Common Metals, 1990; COD 2002487). The relaxed volume is 1.3% larger. In the measured cell, the relaxed fractional coordinates put every atom within 0.03 Å of its measured place.", "Measured: volume 15.73 Å³/atom (diffraction)."], "notes_on_the_results": {"notes": ["A learned potential took the relaxation's first steps, and DFT finished it. Its relaxation looked for no distortion of lower symmetry, except any that an order of spins or orbitals brings. A separate calculation of its harmonic phonons, in the same method, gave an imaginary mode. That may mean that the crystal would distort at 0 K. These values are for the structure as given.", "Through its 12 O, Ba shares faces with 6 Ba, 4 Y and 4 Bi, and corners with 12 Ba. Through its 6 O, Y shares faces with 8 Ba, and corners with 6 Bi. Through its 6 O, Bi shares faces with 8 Ba, and corners with 6 Y.", "The crystal lies 7 meV per atom above another structure of this formula, one built by analogy with a form of Ba₂TbBiO₆, in space group C2/m. That structure has a formation energy of −2.674 eV per atom and 15.9 Å³ per atom, and is listed with 10 atoms in its primitive cell. On its own mesh of k-points, that structure's gap is 2.7 eV in r²SCAN.", "The relaxed crystal is itself among the listed phases, one from the Materials Project, and the Materials Project or the COD lists a sample in its space group.", "No moments survive from a start with parallel spins.", "The band gap is indirect, from Γ to X. The least direct gap lies at X."]}, "run_times": {"relaxation_and_ground_state": ["r²SCAN single point, 3 runs (10 atoms): from 5 s (4×4×4 k-mesh) to 7 s (4×4×4 k-mesh, spin-polarised) on 4 vCPUs (AMD EPYC), summing to 18 s.", "r²SCAN relaxation (10 atoms, 4×4×4 k-mesh, 3 steps): 6 s on 4 vCPUs (AMD EPYC).", "r²SCAN single point with band energies, 2 runs (10 atoms, 4×4×4 k-mesh): 6 s (bands at 32 k-points) and 7 s (bands at 12 k-points) on 4 vCPUs.", "r²SCAN+SOC single point with band energies (10 atoms, 4×4×4 k-mesh, bands at 8 k-points): 10 s on 4 vCPUs (AMD EPYC).", "Together these used 3.1 vCPU-minutes."]}}